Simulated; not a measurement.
{"formula": "Al3AsSe3", "space_group": "Cm", "property": "spin–orbit splittings at the band edges", "method": {"name": "r²SCAN with spin–orbit coupling", "program": "dft", "known_error": "In our tests on 11 semiconductors with no atom heavier than tellurium, r²SCAN's split-off energies were typically 5% under the measured ones (in Carrier and Wei, arXiv:cond-mat/0403409), while its gaps are usually too narrow, and its spin splittings have had only one test against measurement (Sakano et al., arXiv:1205.3005)."}, "notes": ["The bands, and so the gap, were made self-consistent with spin–orbit coupling, with no atom moved.", "Coordinates of k are in the reciprocal axes of the conventional cell.", "The remaining notes are on the crystal's structure and ground state.", "The gap in r²SCAN+rVV10 is typically 20 to 30% too narrow, by our tests."], "values": {"r²SCAN_gap_without_the_coupling_eV": 1.58, "r²SCAN_gap_with_the_coupling_eV": 1.57, "valence_top_at": "zone-boundary point k = (1, 0, 0)", "conduction_bottom_at": "zone-boundary point k = (1, 0, 0)", "valence_spin_splitting_meV": 0, "valence_spin_splitting_coefficient_α_eV_Å": "under 0.05", "conduction_spin_splitting_meV": 0, "conduction_spin_splitting_coefficient_α_eV_Å": "under 0.05"}, "structure": {"cell": {"a": 12.987, "b": 3.879, "c": 6.803, "beta": 99.13}, "sites": [["Al", "2a", 0, 0, 0], ["Al", "2a", 0.2304, 0, 0.7678], ["Al", "2a", 0.4935, 0, 0.5046], ["As", "2a", 0.4221, 0, 0.8142], ["Se", "2a", 0.1805, 0, 0.0788], ["Se", "2a", 0.6808, 0, 0.5493], ["Se", "2a", 0.9248, 0, 0.3109]], "relaxed_in": "r²SCAN+rVV10", "starting_structure": "a calculated one, made by putting other elements into a structure from the Materials Project or the Crystallography Open Database and relaxing it with the learned potential PET-OMat"}, "ground_state": {"method": "r²SCAN+rVV10", "program": "dft", "energy_above_hull_meV_per_atom": 13, "magnetic_order": "none"}, "notes_on_the_results": {"notes": ["Without the coupling, neither edge is a threefold level that lies clear of the other bands, so no split-off energy is given.", "Spins at the valence edge: the band's two branches lie within 1 meV of each other. Near the zone-boundary point k = (1, 0, 0) they have no splitting that is linear in k, or one with a coefficient under 0.05 eV Å. The fit gives about 0.016, which is too small to be resolved here.", "Spins at the conduction edge: the band's two branches lie within 1 meV of each other. Near the zone-boundary point k = (1, 0, 0) they have no splitting that is linear in k, or one with a coefficient under 0.05 eV Å. The fit gives about 0.034, which is too small to be resolved here."]}, "run_times": {"this_property": ["r²SCAN single point, 2 runs (7 atoms): 10 s (60 k-points) and 16 s (240 k-points) on 4 vCPUs (AMD EPYC).", "r²SCAN single point with band energies, 3 runs (7 atoms, 60 k-points): from 12 s (bands at 10 k-points) to 28 s (bands at 112 k-points) on 4 vCPUs (AMD EPYC), summing to 55 s.", "r²SCAN+SOC single point with band energies (7 atoms, 60 k-points, with a search for the band edges over many further k-points): 18 s on 16 vCPUs (AMD EPYC).", "Together these used 10 vCPU-minutes."]}}